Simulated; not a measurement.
{"material": "amorphous C₉₅H₅ at 3.389 g/cm³", "nominal_atomic_percent": {"C": 95.0, "H": 5.0}, "how_its_cells_were_made": "Learned potentials (NEPs) cooled 6 melts of about 104 atoms (starting temperature 4000 K) at 35 to 560 K/ps, at the stated density. Of several coolings of each, the amorphous one of lowest energy was annealed by the learned potential PET-MAD. The amorphous ones were 6 from NEP89. VASP, in r²SCAN+rVV10 without spin, then relaxed each glass's atoms at 0 K. Springs hindered gas molecules from forming while it was hot. The density is an input. So fast a quench leaves far more dangling bonds than a real film has, and the composition may really crystallise or unmix.", "cell": "Number 6 of 6. One cell's values scatter about the glass's.", "atoms_in_the_cell": {"C": 100, "H": 6}, "structure": {"method": "A learned potential's quench, last relaxed in r²SCAN+rVV10 by our DFT code.", "cubic_cell_side_angstrom": 8.394, "positions_angstrom": {"C": [[3.76, 4.97, 5.77], [2.2, 0.78, 2.03], [0.91, 6.0, 7.27], [7.42, 1.97, 0.97], [5.95, 6.88, 6.88], [0.16, 6.48, 1.44], [4.22, 7.97, 2.46], [3.82, 7.17, 1.29], [3.16, 7.07, 6.94], [2.07, 7.01, 3.39], [2.89, 4.93, 8.03], [7.59, 4.38, 6.69], [3.38, 2.87, 6.94], [6.81, 6.2, 8.06], [3.25, 6.4, 5.66], [5.1, 4.8, 2.64], [4.31, 5.6, 3.62], [4.57, 7.27, 7.6], [3.69, 2.29, 5.56], [4.13, 4.43, 1.59], [5.25, 3.44, 3.53], [4.14, 7.24, 4.78], [6.08, 3.68, 4.69], [7.35, 0.18, 5.25], [4.31, 4.99, 0.2], [7.97, 1.54, 3.49], [5.31, 4.23, 7.54], [7.4, 2.81, 6.5], [1.56, 4.1, 5.82], [1.51, 0.01, 3.31], [6.39, 8.3, 6.46], [6.09, 6.65, 0.93], [0.98, 2.32, 7.78], [8.13, 6.48, 5.14], [0.39, 0.67, 5.7], [1.58, 0.84, 4.58], [3.6, 1.04, 2.4], [7.32, 5.35, 5.48], [6.27, 6.99, 3.47], [1.52, 2.1, 1.69], [5.73, 8.16, 2.71], [1.93, 4.83, 4.49], [2.02, 0.04, 0.76], [0.96, 8.11, 6.58], [3.59, 7.0, 3.42], [1.05, 2.84, 5.4], [8.09, 7.94, 1.72], [2.04, 4.92, 1.92], [0.97, 2.13, 4.11], [0.87, 6.75, 5.93], [0.82, 3.79, 8.18], [1.33, 4.31, 3.13], [7.74, 5.52, 2.21], [4.71, 6.47, 0.46], [7.12, 0.36, 7.6], [5.32, 6.42, 4.49], [3.84, 3.17, 4.18], [5.7, 2.23, 2.69], [5.12, 1.51, 0.19], [6.39, 2.44, 5.43], [7.58, 7.48, 4.18], [3.15, 2.57, 3.06], [6.31, 5.86, 2.27], [4.89, 2.74, 7.48], [0.55, 0.24, 0.64], [2.9, 4.22, 6.7], [4.38, 0.42, 7.83], [1.65, 2.81, 3.02], [6.69, 4.71, 7.87], [0.62, 4.6, 6.97], [6.86, 1.33, 4.48], [0.01, 8.07, 7.81], [3.42, 4.59, 4.4], [4.63, 1.9, 1.59], [6.52, 0.95, 0.38], [2.53, 2.83, 0.84], [8.23, 4.7, 3.13], [3.7, 3.04, 1.69], [2.43, 7.03, 0.88], [5.04, 0.61, 6.35], [2.42, 0.03, 6.75], [7.18, 2.33, 2.33], [5.94, 5.89, 5.73], [0.34, 2.07, 6.4], [5.76, 1.03, 3.55], [4.16, 0.15, 5.28], [0.0, 0.01, 3.12], [6.55, 8.08, 1.4], [2.49, 2.14, 7.91], [7.4, 4.34, 4.37], [2.32, 6.28, 7.91], [0.42, 1.71, 0.68], [8.27, 6.57, 8.21], [1.64, 6.33, 1.94], [1.91, 6.31, 4.85], [2.91, 0.89, 5.42], [2.84, 0.7, 7.97], [5.13, 2.04, 6.13], [2.0, 4.18, 0.59], [5.18, 4.69, 6.04]], "H": [[7.03, 2.54, 7.5], [6.97, 4.19, 0.38], [7.52, 3.36, 2.42], [8.12, 3.64, 4.78], [4.84, 0.92, 4.16], [8.36, 3.85, 0.42]]}}, "density": {"method": "It's an input.", "g_per_cm3": 3.39}, "pressure": {"method": "The static pressure at that density, in r²SCAN+rVV10 by our DFT code.", "known_error": "It was within 1.5 GPa of VASP's in 19 films. It depends on the quench, and isn't a prediction of a deposited film's stress.", "caution": "Some of these results are doubtful; see the notes after them.", "gpa": 22.2, "notes_on_the_results": {"caution": ["At this density the quenched network is strongly compressed, so the values below aren't those of a film that is free of stress."]}}, "thermal_conductivity": {"method": "Calculated by the harmonic theory of Allen and Feldman, in r²SCAN+rVV10 without spin, by our plane-wave PAW DFT code. That relaxed the cell's atoms again at its volume, to 0.003 eV/Å, and found its force constants by perturbation theory, at 500 eV and the k-point (¼, ¼, ¼). They were interpolated to 4×4×4 wavevectors. The long-ranged forces of the Born charges are left out in this cell, where the filled and empty levels at that k-point, which may be a defect's, lie within 0.5 eV, and the levels there are smeared by 0.05 eV. A mode's diffusivity sums its couplings to the others by the heat flux, and we gave that sum's delta function a Gaussian's standard deviation of 3.1 meV, which is four spacings of the lower half of the modes. The modes have Bose–Einstein statistics, and the structure is frozen at every temperature. Anharmonicity, the long free paths of sound waves, any electrons' heat and a film's interfaces are left out.", "known_error": "It failed its check, and can read far too low. For 17 films of silicon nitride, silicon and carbon at room temperature, it gave a median 0.7 of the measured value, and 0.4 to 1.0 for eight in ten. It told them apart no better than one constant does. Hydrogenated silicon came out at a third of the measured value, and a bulk diamond-like carbon at under a tenth. Three carbon films read 0.8 to 1.5 at room temperature, and 0.4 to 0.9 at 100 K.", "cautions": ["Some of these results are doubtful; see the notes after them."], "at_300_k_w_per_m_k": 2.78, "along_x_y_and_z_at_300_k_w_per_m_k": [2.89, 2.71, 2.72], "by_temperature_w_per_m_k": {"100 K": 0.51, "150 K": 1.07, "200 K": 1.68, "250 K": 2.26, "300 K": 2.78, "400 K": 3.58, "500 K": 4.12, "600 K": 4.49}, "notes_on_the_results": {"cautions": ["In this cell, halving or doubling the Gaussian changes the value at 300 K by 23%.", "In this cell, halving or doubling the Gaussian changes the value at 100 K by 62%."]}}, "run_times": ["r²SCAN+rVV10 relaxation, perturbation theory and Allen–Feldman sums in our DFT code (106 atoms): 295 s on 16 vCPUs (AMD EPYC)."]}